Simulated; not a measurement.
{"formula": "Co3Al", "space_group": "Fm-3m", "property": "orbital make-up of the electronic states", "method": {"name": "r²SCAN, with Löwdin's projections of the states", "program": "our DFT code", "known_error": "In our tests on 61 crystals, our DFT code and VASP agreed within 0.05 eV on a centre and 1 point on a share nine times in ten, but another choice of orbitals often changes a share by 10 to 60% of itself, and typically moves a centre by 0.1 eV, or by 0.3 for an early metal's d and 0.7 for a metal's p."}, "notes": ["Our DFT code projects the states on free atoms' orbitals, made orthogonal by Löwdin's method, and our own script averages over energy, so counts and shares are approximate.", "A shell's centre is the mean energy of the middle 80% of its filled states, over all its element's atoms, and its marks are the means around their 10% and 90% points. Its count includes its share of the bonds, so a formally empty shell has one too.", "Energies are from the Fermi level, and states are counted down to −12 eV, or −17 for Al 3p. A shell may have gaps between its marks, so its centre is a mean and needn't be a level. Weight in a distant band can pull a mark far out, and the centre too.", "Densities of states are of both spins, and are converged to about 5%, except beside narrow peaks and in dips. Those at the Fermi level are averaged over about 0.1 eV, so beside a steep edge they take in its tail.", "The rest of the states lies in shells that aren't named, such as most elements' outer s, or in no orbital, as between the atoms. Most metals' empty p shells aren't projected on, so their neighbours' counts and shares take in part of that weight.", "The remaining notes are on the crystal's structure and ground state.", "r²SCAN puts the magnetic metals Cr, Fe and Co too low in energy beside many of their compounds, so one that has been made can seem unstable, most of all where that element is among its competing phases.", "r²SCAN can give a metal moments that are too large, or that the real one lacks, and can choose the wrong order."], "caution": "The crystal's structure or ground state is in some doubt; see the notes after the results.", "structure": {"cell": {"a": 5.656}, "sites": [["Co", "4a", 0, 0, 0], ["Co", "8c", 0.25, 0.25, 0.25], ["Al", "4b", 0.5, 0.5, 0.5]], "relaxed_in": "r²SCAN", "starting_structure": "a calculated one from the Open Quantum Materials Database"}, "values": {"filled_shells": {"Co 3d": {"electrons_per_atom": 7.8, "centre_eV": -2.91, "lower_mark_eV": -5.0, "upper_mark_eV": -1.0}, "Al 3p": {"electrons_per_atom": 2.7, "centre_eV": -4.15, "lower_mark_eV": -7.2, "upper_mark_eV": -1.2}}, "states_at_the_fermi_level_per_eV_per_atom": 0.68, "mean_states_per_eV_per_atom_in_ranges_from_the_fermi_level": {"−1.5 to 0 eV": 0.78, "−0.3 to 0 eV": 0.53, "0 to 0.3 eV": 0.93, "0 to 1.5 eV": 0.85}, "shares_at_the_fermi_level_percent": {"Co 3d": 85, "Al 3p": 8, "the rest": 7}, "states_at_the_fermi_level_per_eV_per_atom_of_its_element": {"Co 3d": 0.77, "Al 3p": 0.22}}, "ground_state": {"method": "r²SCAN", "program": "our DFT code", "energy_above_hull_meV_per_atom": 43, "magnetic_order": "ferromagnetic"}, "notes_on_the_results": {"notes": ["Within 1.5 eV of the Fermi level the density of states, per eV and atom and averaged over about 0.1 eV, is highest (1.55) at +0.40 eV. It stays above half of that from +0.08 to +0.83 eV. Within 1.5 eV of the Fermi level it is lowest (0.26) at +1.45 eV.", "The remaining notes are on the crystal's structure and ground state.", "The crystal's relaxation began in space group I4/mmm with 4 atoms in the primitive cell, and ended within 0.03 Å of the higher symmetry of space group Fm-3m.", "Learned potentials relaxed some other structures of this formula and put them higher, and DFT didn't calculate them, so one may still be lower."]}, "run_times": {"this_property": ["Our DFT code, r²SCAN single point with density of states (4 atoms, 13×13×13 k-mesh, 23×23×23 k-mesh for the density of states, spin-polarised): 29 s on 16 vCPUs (AMD EPYC)."]}}